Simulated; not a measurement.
{"formula": "FeGa2Se3S", "space_group": "P1", "property": "band gap", "method": {"name": "HSE06, without phonons or spin–orbit coupling", "program": "dft", "known_error": "In our tests on 44 magnetic insulators of 3d metals, HSE06 missed the measured gap, mostly an edge of absorption, by 0.7 eV on average, and was usually too wide."}, "notes": ["Whether the gap is direct is judged in the zone of the magnetic cell, which is twice as large as the crystal's primitive cell and folds its bands.", "HSE06 can open a false gap in a magnetic chalcogenide, pnictide or intermetallic compound of V, Cr, Fe, Co or Ni that is really a metal, or make a real gap far too wide: in one of our tests three times the measured one.", "Excitations within a partly filled d shell can absorb light far below this gap.", "The remaining notes are on the crystal's structure and ground state.", "r²SCAN can choose the wrong magnetic order, or give one to a crystal that really has none."], "values": {"band_gap_eV": 2.64, "gap_type": "indirect", "least_direct_gap_eV": 2.81}, "structure": {"cell": {"a": 5.538, "b": 5.618, "c": 6.6, "alpha": 64.73, "beta": 65.36, "gamma": 89.3}, "sites": [["Fe", "1a", 0, 0, 0], ["Ga", "1a", 0.2419, 0.757, 0.5115], ["Ga", "1a", 0.4837, 0.5083, 0.0074], ["Se", "1a", 0.0977, 0.1363, 0.2717], ["Se", "1a", 0.6162, 0.61, 0.2717], ["Se", "1a", 0.8612, 0.3838, 0.7437], ["S", "1a", 0.3631, 0.8702, 0.7578]], "relaxed_in": "r²SCAN", "starting_structure": "a calculated one from the Open Quantum Materials Database"}, "ground_state": {"method": "r²SCAN", "program": "dft", "energy_above_hull_meV_per_atom": 20, "band_gap_eV": 0.62, "magnetic_order": "antiferromagnetic"}, "run_times": {"this_property": ["HSE06 single point with band energies (14 atoms, 24 k-points, bands at 6 k-points, spin-polarised): 77 s on 16 vCPUs (AMD EPYC)."]}}